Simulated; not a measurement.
{"formula": "Zr2N", "space_group": "P4_2/mnm", "property": "plasma frequency and Fermi velocity", "method": {"name": "r²SCAN", "program": "The DFT code and BoltzTraP2 26.3.1", "known_error": "In our tests on 28 metals, its plasma frequencies missed the measured ones by 13% in the median and were mostly too high, most of all in the magnets Fe and FeSn, at 1.7 and 2.6 times the measured."}, "notes": ["BoltzTraP2 interpolated the bands from 210 irreducible k-points. The sums over the Fermi surface are at 300 K, without spin–orbit coupling. The plasma frequency is Drude's, unscreened. All electrons are taken to have one mean free path λ, which isn't calculated. Correlations that make electrons heavier are left out."], "structure": {"cell": {"a": 5.414, "c": 3.303}, "sites": [["Zr", "4f", 0.2967, 0.2967, 0], ["N", "2a", 0, 0, 0]], "relaxed_in": "r²SCAN", "starting_structure": "a calculated one from the Materials Project"}, "values": {"plasma_frequency_eV": 3.98, "rms_fermi_velocity_1e5_m_per_s": 4.81, "resistivity_times_mean_free_path_1e-16_ohm_m2": 15.3, "lowest_plasma_frequency_eV": 3.1, "highest_plasma_frequency_eV": 5.31, "resistivity_times_mean_free_path_along_best_axis_1e-16_ohm_m2": 8.71, "resistivity_times_mean_free_path_along_worst_axis_1e-16_ohm_m2": 24.6}, "ground_state": {"method": "r²SCAN", "program": "dft", "energy_above_hull_meV_per_atom": 0, "magnetic_order": "none"}, "notes_on_the_results": {"notes": ["The plasma frequency is 3.10 eV in the ab plane and 5.31 along c, with a root mean square of 3.98.", "The resistivity times λ is 24.6 × 10⁻¹⁶ Ω m² in the ab plane and 8.71 along c, with a harmonic mean of 15.3."]}, "run_times": {"this_property": ["r²SCAN single point with band energies, 3 runs (6 atoms, 432 k-points): from 6 s (bands at 90 k-points) to 23 s (bands at 320 k-points) on 4 vCPUs, summing to 42 s.", "BoltzTraP2, band interpolation and Boltzmann transport, 2 runs (6 atoms, 6 bands): 3 s (90 irreducible k-points) and 5 s (210 irreducible k-points) on 4 vCPUs (AMD EPYC).", "Together these used 3.3 vCPU-minutes."]}}